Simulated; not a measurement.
{"material": "amorphous Si₃₄Sn₇Te₅₉", "family": "selector and phase-change alloys", "design": {"base": "Te", "second": "Si", "second_percent": 34, "third": "Sn", "third_percent": 7, "fourth": null, "fourth_percent": 0}, "nominal_atomic_percent": {"Si": 34.0, "Sn": 7.0, "Te": 59.0}, "method": "A learned potential (a NEP) cooled 6 melts of about 100 atoms (starting temperature 1200 K) at 0.7 K/ps, under 0.3 GPa, and another, PET-MAD, annealed them. r²SCAN+rVV10 then relaxed each glass's atoms and volume at 0 K. The melts were cooled under a load, which was chosen to bring six trial glasses near their measured densities. So fast a quench leaves more disorder than a real glass has, and the composition may really crystallise or unmix. VASP then calculated the cells in r²SCAN+rVV10 at one k-point, without spin. A cell counts as relaxed if no force is over 0.15 eV/Å. A learned potential proposes how the ions follow a strain or a field, and directions in which it slides are pinned. That can leave one cell's modulus a fifth too high. The moduli are Voigt's averages, an upper bound. Neighbours are counted within 0.4 Å of the sum of their covalent radii but not across four-membered rings, and their means are over the atoms. The mean bond length averages each kind of bond's median. The formation energy is from the elements' crystals and molecules, whose runs had their own cutoff and k-meshes, with no correction. The electrons' responses are plain r²SCAN's. The spectrum is of independent electrons on a finer mesh, with the empty bands raised by HSE06's shift. Tauc's line is fitted where α is 100,000 to 400,000 per cm. The index is at 1550 nm, from that spectrum alone. The index leaves out the defects' absorption, below the Tauc gap or under 0.25 eV in r²SCAN. A nearly gapless cell's index can be a fifth from the others'.", "check_against_measurements": {"summary": "Against measurements on chalcogenide films and glasses, this method's mean error, and its root-mean-square error in a change, were: density 3% low and 4% (32 cases, and 1 with no value); Young's modulus 14% low and 20% (32 cases); index 7% high and 11% (18 cases); dielectric constant κ 4% high and 24% (8 cases, and 2 with no value); Tauc gap 22% low and 29% (27 cases). Over amorphous materials of all sorts, they were 1% high and 2% for 50 bond lengths, and 1% high and 13% for 53 coordination numbers. Between like materials the Tauc gap did no better than predicting no change. There were too few cases to judge dielectric constant κ. No formation energy or thermal conductivity was compared.", "properties": {"density": {"bar": "met", "least_change_taken_as_resolved": "10%"}, "Young's modulus": {"bar": "missed, with an error in a change of 20%, against a bar of 13% and 44% for predicting no change", "least_change_taken_as_resolved": "22%"}, "refractive index": {"bar": "missed, with an error in a change of 11%, against a bar of 3.5% and 22% for predicting no change", "least_change_taken_as_resolved": "13%"}, "mean bond length": {"bar": "missed, with an error in a change of 2.7% among films, against a bar of 2% and 22% for predicting no change", "least_change_taken_as_resolved": "4%"}, "mean coordination number": {"bar": "missed, with an error in a change of 13% (15% among films), against a bar of 10% and 69% for predicting no change", "least_change_taken_as_resolved": "17%"}}, "failed": {"Tauc gap, between like materials": "an error in a change of 29%, against a bar of 9% and 24% for predicting no change"}}, "remarks": ["Tauc's line is fitted to the cells' mean r²SCAN spectrum of independent electrons, raised by that much, where α is 100,000 to 400,000 cm⁻¹."], "caution": "Some of these results are doubtful; see the notes after them.", "density_g_per_cm3": {"mean": 4.54, "standard_error": 0.039, "cells": 6}, "youngs_modulus_gpa": {"mean": 21.886, "standard_error": 1.081, "cells": 6}, "refractive_index": {"mean": 3.197, "standard_error": 0.042, "cells": 4}, "static_dielectric_constant": {"mean": 15.429, "standard_error": 1.351, "cells": 4}, "tauc_gap_ev": {"mean": 1.126, "standard_error": 0.064, "cells": 4}, "mean_coordination": {"mean": 2.82, "standard_error": 0.016, "cells": 6}, "mean_bond_length_angstrom": {"mean": 2.589, "standard_error": 0.004, "cells": 6}, "formation_energy_ev_per_atom": {"mean": 0.001, "standard_error": 0.002, "cells": 6}, "reuss_lower_bound_on_youngs_modulus_gpa": 19.247, "neighbours": {"Si": {"Si": {"number": 1.196, "median_distance_angstrom": 2.357}, "Te": {"number": 2.799, "median_distance_angstrom": 2.539}}, "Sn": {"Si": {"number": 0.024, "median_distance_angstrom": 2.748}, "Te": {"number": 3.095, "median_distance_angstrom": 2.974}}, "Te": {"Si": {"number": 1.613, "median_distance_angstrom": 2.539}, "Sn": {"number": 0.367, "median_distance_angstrom": 2.974}, "Te": {"number": 0.124, "median_distance_angstrom": 2.861}}}, "spectrum": {"note": "Near and below the gap it includes the defect states that so fast a quench leaves.", "photon_energy_ev": [0.1, 0.6, 1.1, 1.6, 2.1, 2.6, 3.1, 3.6, 4.1], "epsilon_2": [0.0, 0.45, 0.828, 3.057, 5.47, 8.028, 9.782, 10.568, 11.439]}, "notes_on_the_results": {"remarks": ["Cell 2's response to a field is kept, but is doubtful. Its gap in r²SCAN is under 0.25 eV on the spectrum's finer mesh, and defect levels often inflate such a cell's ε∞, which here is 10.5.", "Where a cell's gap on that mesh is over 0.25 eV, ε∞ is 10.0, 9.1, 9.4.", "HSE06's highest filled and lowest empty levels at Γ, which may be a defect's, lie 1.23, 0.51, 0.99, 0.92 eV apart in the cells. It puts the six levels on each side of the gap 0.37 eV further apart, on average, than r²SCAN does.", "The cells' own indices are 3.296, 3.103, 3.157, 3.229, and those cells' mean density is 4.529 g/cm³."]}, "run_times": ["melt and quench on a learned NEP in LAMMPS, and an anneal on PET-MAD-S 1.6, 6 runs (100 atoms): 632 to 651 s each on 4 vCPUs (Intel Xeon).", "r²SCAN+rVV10 relaxation in VASP, 6 runs (100 atoms): 840 to 2,911 s each on 16 vCPUs (AMD EPYC).", "r²SCAN response to a field in VASP, 4 runs (100 atoms): 2,096 to 3,834 s each on 16 vCPUs (AMD EPYC, Intel Xeon).", "r²SCAN+rVV10 force constants in VASP, 4 runs (100 atoms): 720 to 1,224 s each on 16 vCPUs (AMD EPYC, Intel Xeon).", "r²SCAN+rVV10 elastic constants in VASP, 6 runs (100 atoms): 1,089 to 2,353 s each on 16 vCPUs (AMD EPYC).", "HSE06 levels in VASP, 4 runs (100 atoms): 158 to 1,251 s each on 16 vCPUs (AMD EPYC).", "r²SCAN optical spectrum in VASP, 4 runs (100 atoms): 663 to 1,163 s each on 16 vCPUs (AMD EPYC)."]}